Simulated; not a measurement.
{"material": "amorphous Hf₇₉Zr₁₅Ba₆ oxide", "family": "optical oxide films and glasses", "design": {"base": "Hf", "second": "Ba", "second_percent": 6, "third": "Zr", "third_percent": 15, "fourth": null, "fourth_percent": 0}, "nominal_atomic_percent": {"Ba": 2.04, "Hf": 26.87, "O": 65.99, "Zr": 5.1}, "method": "One cell of this glass, which learned potentials quenched from the melt and DFT then relaxed. One cell's values scatter about the glass's. Springs kept the hot anions from pairing. So fast a quench leaves more disorder than a real glass has, and the composition may really crystallise or unmix. VASP then calculated the cells in r²SCAN+rVV10 at one k-point, without spin. A cell counts as relaxed if no force is over 0.15 eV/Å. A learned potential proposes how the ions follow a strain or a field, and directions in which it slides are pinned. That can leave one cell's modulus a fifth too high. The moduli are Voigt's averages, an upper bound. Neighbours are counted within 1.32 times the cation's usual distance to its three nearest anions, and their means are over the cations. The mean bond length averages each kind of bond's median. The formation energy is from the elements' crystals and molecules, whose runs had their own cutoff and k-meshes, with no correction. The electrons' responses are plain r²SCAN's. The spectrum is of independent electrons on a finer mesh, with the empty bands raised by HSE06's shift. Tauc's line is fitted where α is 30,000 to 200,000 per cm, and no gap is given where it ends well below the cells' lowest transitions. The index is at 633 nm, from ε∞ in a finite field, with that spectrum's dispersion.", "check_against_measurements": {"summary": "Against measurements on dense films and bulk glasses of oxides and oxynitrides, this method's mean error, and its root-mean-square error in a change, were: density 1% low and 5% (45 cases); Young's modulus 18% low and 21% (29 cases); index 1% high and 3% (34 cases); dielectric constant κ 3% low and 37% (76 cases); Tauc gap 13% low and 23% (31 cases, and 1 with no value). Over amorphous materials of all sorts, they were 1% high and 2% for 50 bond lengths, and 1% high and 13% for 53 coordination numbers. No formation energy or thermal conductivity was compared.", "properties": {"density": {"bar": "met", "least_change_taken_as_resolved": "12%"}, "Young's modulus": {"bar": "missed, with an error in a change of 21% (23% among films), against a bar of 11% and 64% for predicting no change", "least_change_taken_as_resolved": "26%"}, "refractive index": {"bar": "missed, with an error in a change of 4.1% among films, against a bar of 3.5% and 19% for predicting no change", "least_change_taken_as_resolved": "7%"}, "dielectric constant κ": {"bar": "missed, with an error in a change of 37% (45% among films), against a bar of 15% and 90% for predicting no change", "least_change_taken_as_resolved": "57%"}, "Tauc gap": {"bar": "missed, with an error in a change of 23%, against a bar of 9% and 39% for predicting no change", "least_change_taken_as_resolved": "26%"}, "mean bond length": {"bar": "missed, with an error in a change of 2.7% among films, against a bar of 2% and 22% for predicting no change", "least_change_taken_as_resolved": "4%"}, "mean coordination number": {"bar": "missed, with an error in a change of 13% (15% among films), against a bar of 10% and 69% for predicting no change", "least_change_taken_as_resolved": "17%"}}}, "atoms_in_the_cell": {"Ba": 2, "Hf": 27, "O": 66, "Zr": 5}, "density_g_per_cm3": 8.51, "mean_coordination": 6.559, "mean_bond_length_angstrom": 2.181, "formation_energy_ev_per_atom": -3.706, "static_dielectric_constant": 19.516, "refractive_index": 2.073, "tauc_gap_ev": 5.432, "electronic_dielectric_constant": 4.174, "hse06_gap_between_levels_at_gamma_ev": 5.354, "failures": ["It gave no elastic constants. They came out unstable, which this method's noise can cause."], "structure_from_the_learned_potential": {"cubic_cell_side_angstrom": 10.904, "positions_angstrom": {"Ba": [[7.262, 2.065, 8.964], [10.26, 6.854, 5.878]], "Hf": [[6.714, 8.06, 3.917], [6.698, 2.421, 2.202], [1.097, 0.476, 10.253], [1.039, 4.216, 2.607], [8.866, 5.421, 1.505], [6.516, 1.855, 5.314], [8.667, 10.449, 6.258], [0.856, 7.705, 9.624], [4.486, 10.103, 1.987], [6.533, 5.014, 4.133], [1.498, 3.638, 6.047], [1.336, 10.758, 6.769], [3.482, 5.621, 4.29], [9.176, 5.689, 9.354], [10.69, 7.814, 1.97], [3.312, 7.843, 7.512], [4.075, 10.224, 9.579], [3.88, 2.189, 0.245], [6.75, 7.431, 7.586], [6.891, 8.11, 0.479], [8.982, 9.329, 9.212], [9.965, 2.491, 0.602], [5.015, 10.022, 5.934], [2.53, 8.909, 4.163], [4.737, 4.444, 7.43], [8.356, 10.499, 2.468], [0.613, 0.396, 3.118]], "O": [[10.404, 1.61, 9.803], [7.021, 4.565, 2.069], [2.986, 9.565, 6.21], [5.991, 8.183, 5.816], [7.739, 3.36, 4.319], [0.505, 1.115, 1.245], [2.96, 8.356, 9.523], [10.062, 6.615, 0.187], [5.086, 6.785, 0.484], [10.529, 5.866, 2.626], [8.187, 7.35, 2.108], [8.299, 1.409, 1.292], [9.92, 7.492, 8.729], [5.307, 6.461, 3.376], [5.128, 5.202, 5.585], [4.576, 0.975, 5.178], [9.685, 0.8, 3.791], [10.848, 4.757, 8.779], [4.881, 1.241, 1.982], [10.486, 10.014, 7.024], [8.274, 8.622, 7.064], [8.205, 9.439, 4.353], [2.242, 10.781, 8.598], [2.766, 0.056, 3.148], [5.396, 3.105, 3.705], [0.621, 3.927, 0.614], [7.031, 0.87, 3.49], [3.272, 3.55, 5.02], [5.974, 4.446, 9.003], [7.969, 5.884, 7.756], [0.955, 2.447, 3.879], [1.411, 7.432, 7.652], [2.705, 5.613, 2.323], [10.433, 4.023, 5.84], [2.803, 2.937, 2.035], [1.989, 6.087, 10.245], [4.773, 6.509, 7.833], [7.516, 6.14, 10.782], [8.412, 0.002, 8.302], [1.303, 8.062, 0.767], [6.538, 9.349, 2.232], [1.483, 5.12, 4.527], [9.799, 3.512, 2.537], [5.875, 2.923, 6.848], [7.766, 6.43, 4.636], [8.837, 4.033, 10.759], [2.678, 4.23, 7.676], [2.181, 2.244, 9.986], [3.018, 0.059, 0.371], [4.785, 9.386, 4.011], [1.214, 1.759, 6.505], [7.133, 8.283, 9.361], [5.199, 9.439, 0.174], [8.362, 9.552, 0.315], [4.819, 1.162, 9.604], [5.904, 2.89, 0.413], [0.943, 7.909, 3.588], [1.033, 10.218, 4.788], [4.863, 9.305, 7.9], [0.053, 9.626, 9.889], [10.279, 9.778, 2.313], [3.772, 4.227, 10.63], [8.55, 1.644, 6.008], [6.659, 0.093, 6.362], [3.327, 8.459, 2.24], [3.114, 7.242, 5.333]], "Zr": [[1.658, 4.195, 9.695], [3.104, 6.942, 0.863], [9.628, 2.707, 4.606], [5.77, 4.896, 10.878], [3.565, 2.023, 3.661]]}}, "structure_relaxed_by_dft": {"cubic_cell_side_angstrom": 10.883, "positions_angstrom": {"Ba": [[7.268, 2.069, 8.948], [10.225, 6.837, 5.862]], "Hf": [[6.685, 8.041, 3.898], [6.694, 2.417, 2.214], [1.1, 0.458, 10.263], [1.043, 4.219, 2.596], [8.858, 5.404, 1.5], [6.486, 1.857, 5.314], [8.667, 10.465, 6.205], [0.841, 7.674, 9.609], [4.474, 10.089, 1.973], [6.51, 4.999, 4.137], [1.483, 3.638, 6.053], [1.334, 10.725, 6.772], [3.47, 5.6, 4.284], [9.15, 5.676, 9.317], [10.65, 7.812, 1.947], [3.311, 7.824, 7.496], [4.07, 10.196, 9.557], [3.881, 2.183, 0.245], [6.744, 7.43, 7.55], [6.892, 8.104, 0.456], [8.975, 9.321, 9.145], [9.948, 2.478, 0.599], [5.003, 10.006, 5.916], [2.52, 8.888, 4.155], [4.731, 4.437, 7.452], [8.329, 10.471, 2.474], [0.599, 0.402, 3.143]], "O": [[10.393, 1.59, 9.784], [7.006, 4.569, 2.065], [2.981, 9.545, 6.206], [5.96, 8.162, 5.791], [7.714, 3.34, 4.278], [0.504, 1.114, 1.261], [2.962, 8.326, 9.516], [10.062, 6.602, 0.164], [5.093, 6.773, 0.478], [10.525, 5.86, 2.603], [8.209, 7.355, 2.091], [8.293, 1.404, 1.318], [9.889, 7.472, 8.695], [5.29, 6.436, 3.365], [5.107, 5.18, 5.592], [4.55, 0.974, 5.173], [9.653, 0.756, 3.886], [10.834, 4.749, 8.747], [4.874, 1.239, 1.992], [10.455, 10.001, 7.056], [8.257, 8.631, 7.03], [8.18, 9.404, 4.341], [2.243, 10.751, 8.595], [2.74, 0.044, 3.143], [5.379, 3.104, 3.711], [0.612, 3.914, 0.611], [7.002, 0.858, 3.5], [3.24, 3.541, 5.007], [6.005, 4.454, 8.994], [7.957, 5.874, 7.704], [0.936, 2.437, 3.864], [1.407, 7.41, 7.637], [2.704, 5.605, 2.314], [10.4, 4.031, 5.831], [2.799, 2.937, 2.025], [1.978, 6.069, 10.252], [4.778, 6.498, 7.819], [7.525, 6.135, 10.761], [8.378, 0.02, 8.252], [1.302, 8.07, 0.765], [6.529, 9.323, 2.215], [1.47, 5.111, 4.522], [9.779, 3.504, 2.528], [5.841, 2.908, 6.856], [7.754, 6.414, 4.62], [8.821, 4.024, 10.732], [2.672, 4.233, 7.662], [2.176, 2.226, 9.978], [3.022, 0.051, 0.382], [4.785, 9.381, 3.989], [1.206, 1.748, 6.477], [7.124, 8.268, 9.325], [5.196, 9.418, 0.168], [8.359, 9.537, 0.298], [4.811, 1.159, 9.582], [5.9, 2.879, 0.424], [0.934, 7.905, 3.565], [1.026, 10.187, 4.802], [4.865, 9.292, 7.885], [0.053, 9.598, 9.871], [10.258, 9.781, 2.315], [3.785, 4.206, 10.567], [8.51, 1.684, 6.028], [6.659, 0.08, 6.319], [3.32, 8.444, 2.245], [3.118, 7.226, 5.325]], "Zr": [[1.662, 4.182, 9.682], [3.108, 6.955, 0.854], [9.603, 2.705, 4.606], [5.786, 4.887, 10.874], [3.547, 2.019, 3.659]]}}, "run_times": ["melt and quench on the learned potential PET-MAD-S 1.6 (with VASP's single points, to correct its pressure), 6 runs (100 atoms): 5,580 to 8,478 s each on 4 vCPUs (AMD EPYC, Intel Xeon).", "r²SCAN+rVV10 relaxation in VASP, 6 runs (100 atoms): 361 to 702 s each on 16 vCPUs (AMD EPYC, Intel Xeon).", "r²SCAN response to a field in VASP, 4 runs (100 atoms): 1,710 to 2,847 s each on 16 vCPUs (AMD EPYC).", "r²SCAN+rVV10 force constants in VASP, 4 runs (100 atoms): 523 to 1,090 s each on 16 vCPUs (AMD EPYC).", "r²SCAN+rVV10 elastic constants in VASP, 4 runs (100 atoms): 987 to 1,165 s each on 16 vCPUs (AMD EPYC).", "HSE06 levels in VASP, 4 runs (100 atoms): 317 to 374 s each on 16 vCPUs (AMD EPYC).", "r²SCAN optical spectrum in VASP, 4 runs (100 atoms): 516 to 1,003 s each on 16 vCPUs (AMD EPYC, Intel Xeon).", "r²SCAN+rVV10 elastic constants in VASP, with no result, 2 runs: 1,233 to 1,470 s each on 16 vCPUs (AMD EPYC)."]}